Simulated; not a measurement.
{"material": "amorphous SiO₂/largely crystalline HfO₂ with an oxide layer of 50% Be and 50% V, at 10.9×10¹⁴ cations/cm²", "family": "thinner and thicker dipole layers between amorphous silica and largely crystalline hafnia", "design": {"dopant": "V", "codopant": "Be", "share": 50, "cations": 12}, "added_cations_1e14_per_cm2": {"Be": 5.44, "V": 5.44}, "method": "Learned potentials made this structure. NEP89 quenched the two films, and PET-MAD relaxed them, and then, with every mass set to 25 u, melted the middle of the stack at 5000 K, held it at 3200 K for 4.5 ps, cooled it to 1400 K in 9 ps and then to 100 K, and relaxed it. r²SCAN at 500 eV (PAW, Γ point, dipole correction) then relaxed it for up to 12 steps, towards 0.12 eV/Å. Atoms tagged 0 stayed where the potentials put them, and those tagged 2 moved as one body. The undoped stacks' and crystalline oxides' values were calculated beforehand in the DFT code, with the same PAW files. A threshold shift is the vacuum step of a blank, which is the same stack with a layer of HfO₂, less this stack's. The blank's layer has as many cations as this one. What HSE06 adds to the blank is taken from a blank with eight. No cell was tested for whether bonds still join the silica to the hafnia.", "check_against_measurements": "At this dose the method failed its check. With La, Al and Y, mean shifts from the blank were 0.37 V off, where predicting no shift gives 0.29, though the three came out in the measured order. From the stack with no layer, which wasn't the check's zero, they were 0.20 V off. The measured values were interpolated or scaled from other doses, and the other elements and quantities are unchecked at this one. No measured shift was compared for Be. No measured shift was compared for V.", "limits": "There is no silicon channel, gate metal or fixed charge, and the layer was put at the interface by hand. The potentials have no explicit long-range electrostatics. PET-MAD's energies favour large dipoles more than r²SCAN's do, so it probably exaggerates differences between layers. The slab's free faces can set its gap. The melt's height is fixed by an assumed volume for each oxide, which the added thickness mostly repeats.", "note": "This is one small glass. Its step scatters from glass to glass by 0.6 to 1.2 V, depending on the layer, so only the mean of many is a prediction. A state's shares are as the DFT code divides it among the atoms, and another division would give other shares.", "zero_of_the_shifts": "The blank only adds HfO₂ to HfO₂, which should shift nothing, yet its vacuum step lies 0.41 ± 0.05 V from that of the stack with no layer, for an unknown cause. So the zero of these shifts is unsure by about that much, and those from the blank were mostly more negative than the measured ones. This layer's mean shift is negative from the blank and positive from the stack with no layer, so the calculation doesn't show which way it moves a threshold.", "threshold_shift_of_all_cells_V": {"mean": -0.042, "standard_error": 0.078, "cells": 124, "mean_from_the_stack_with_no_layer": 0.357}, "r2SCAN": {"vacuum_step_hafnia_less_silica_eV": -2.469, "slab_gap_eV": 1.338, "highest_filled_state_shares": {"O": 0.94, "Si": 0.04, "Hf": 0.0, "V": 0.01, "Be": 0.02}, "lowest_empty_state_shares": {"O": 0.25, "Si": 0.0, "Hf": 0.03, "V": 0.72, "Be": 0.0}, "threshold_shift_V": 0.578, "largest_force_left_eV_per_angstrom": 0.854, "dopants": {"Be": {"effective_coordination_number": 3.24, "oxygen_bond_angstrom": 1.578, "share_of_its_oxygens_on_Si": 0.14, "share_of_its_oxygens_on_Hf": 0.43}, "V": {"effective_coordination_number": 4.33, "oxygen_bond_angstrom": 1.76, "share_of_its_oxygens_on_Si": 0.0, "share_of_its_oxygens_on_Hf": 0.72}}, "Si_O_Si_bridges": 47, "oxygens_on_one_Si": 2, "O_O_bonds": 0}, "structure_from_the_learned_potentials": {"cell_angstrom": [10.5, 10.5, 30.0], "elements": "O Si O O O O O O Si Si O O O Si O O O Si O O Si O O O Si Si O Si Si Si Si O O O O O O Si Si O Si O Si O O O O O Si Si O O O Si O O O Si O O Si O Si O O Si Si O O O O O Hf O O O Hf O O O O O O O O O Hf O Hf O O O O O O O Hf O O O O O Hf O Hf O O O Hf O Hf Hf Hf O O O Hf O Hf Hf O O O Hf Hf O Hf O Hf O O Hf O O O Hf O Hf Hf Hf O Hf O O O V O O O O O Be O Be O V O Be V O V O Be V O O O O O Be O Be O O V O O", "tags": "110000110001111101010001101100011000100010010101110001001001010101101000212111222211222212122122111221111212222212121111211221222122111112122111111111111111111111111111111111111", "positions_angstrom": [[4.28, 8.613, 16.42], [0.731, 1.243, 9.31], [7.84, 9.416, 5.72], [8.157, 5.403, 7.509], [1.144, 0.239, 5.966], [3.814, 4.537, 5.707], [6.858, 8.812, 10.278], [6.491, 0.956, 9.862], [5.002, 1.686, 6.242], [2.759, 5.348, 6.67], [5.724, 2.92, 5.496], [3.788, 1.88, 11.813], [4.468, 9.756, 10.152], [4.104, 9.18, 11.647], [7.543, 4.686, 11.616], [1.584, 4.067, 19.66], [7.448, 3.324, 9.017], [9.111, 5.122, 11.385], [1.737, 1.59, 8.088], [6.285, 1.647, 15.046], [8.158, 5.497, 5.881], [0.932, 2.723, 5.768], [3.029, 6.828, 6.088], [9.329, 5.072, 9.787], [9.675, 8.186, 11.81], [9.995, 9.21, 8.772], [9.827, 8.596, 10.238], [0.932, 3.244, 11.442], [6.322, 9.556, 6.286], [4.019, 7.942, 6.704], [8.679, 4.283, 8.559], [5.525, 5.766, 9.963], [0.496, 8.635, 12.573], [1.177, 5.092, 6.568], [6.14, 9.698, 7.904], [0.122, 8.522, 5.723], [1.285, 2.001, 12.465], [4.744, 5.787, 8.566], [5.435, 4.437, 5.951], [9.903, 0.354, 8.821], [6.079, 5.425, 11.467], [5.652, 0.36, 5.625], [0.051, 3.935, 6.346], [4.901, 4.464, 12.092], [9.838, 3.474, 7.741], [4.899, 3.162, 9.91], [8.956, 8.503, 7.759], [1.726, 0.511, 10.4], [2.401, 1.015, 11.807], [6.113, 2.378, 9.153], [4.578, 7.365, 8.14], [5.369, 8.294, 5.872], [9.338, 4.465, 5.392], [6.789, 8.416, 11.869], [8.583, 6.984, 5.481], [2.973, 9.179, 6.613], [0.279, 2.59, 10.094], [1.333, 9.26, 6.57], [5.412, 1.902, 7.787], [2.417, 3.915, 11.093], [9.041, 8.372, 6.138], [5.507, 9.231, 12.478], [1.845, 1.586, 6.469], [9.428, 6.589, 11.914], [5.596, 4.886, 7.513], [3.986, 3.396, 11.243], [5.98, 9.938, 9.502], [3.397, 1.702, 6.059], [9.114, 0.833, 15.97], [3.217, 5.222, 8.252], [0.969, 8.95, 8.127], [6.674, 5.241, 5.252], [6.322, 7.793, 24.322], [3.458, 5.981, 17.383], [10.278, 6.055, 24.695], [9.065, 6.042, 21.066], [7.902, 2.648, 19.301], [9.408, 2.524, 21.016], [2.22, 9.551, 24.742], [5.025, 9.542, 24.691], [2.539, 4.296, 22.918], [10.319, 4.307, 22.732], [0.923, 6.363, 20.373], [8.938, 4.403, 19.299], [2.221, 6.045, 24.736], [7.794, 0.797, 22.931], [6.32, 0.794, 24.318], [7.466, 9.547, 24.748], [10.426, 4.517, 20.656], [10.325, 0.798, 22.735], [5.285, 6.475, 15.902], [10.271, 2.558, 24.686], [2.544, 0.796, 22.927], [0.897, 9.28, 20.103], [5.075, 7.788, 22.733], [7.797, 7.801, 22.937], [2.725, 9.74, 19.405], [1.695, 1.13, 20.144], [7.464, 0.69, 19.795], [5.068, 4.293, 22.726], [2.214, 2.55, 24.737], [2.295, 7.272, 15.433], [5.467, 0.758, 20.722], [6.408, 9.498, 21.179], [2.864, 2.512, 19.221], [10.327, 7.812, 22.742], [10.266, 4.174, 12.054], [7.791, 4.302, 22.925], [3.659, 6.045, 23.209], [7.462, 2.547, 24.737], [8.909, 6.051, 23.221], [1.071, 4.299, 24.315], [5.268, 4.906, 17.197], [5.074, 0.789, 22.73], [9.132, 9.554, 21.112], [5.024, 6.038, 24.687], [5.345, 7.818, 20.575], [7.148, 2.009, 17.548], [9.971, 7.802, 20.117], [6.11, 8.072, 16.909], [5.02, 2.546, 24.684], [2.894, 10.104, 12.474], [6.478, 2.611, 20.813], [1.077, 7.801, 24.325], [1.071, 0.8, 24.32], [7.666, 7.713, 20.165], [3.66, 9.546, 23.214], [7.467, 6.044, 24.746], [8.904, 2.551, 23.212], [3.905, 5.974, 20.983], [10.276, 9.559, 24.706], [3.655, 2.547, 23.207], [3.907, 2.608, 21.097], [4.048, 4.224, 18.975], [4.725, 3.361, 16.258], [5.218, 4.232, 20.653], [1.192, 7.313, 18.011], [6.317, 4.295, 24.314], [10.312, 0.65, 20.504], [8.913, 9.551, 23.226], [2.545, 7.798, 22.93], [2.655, 6.039, 19.221], [3.954, 9.633, 21.102], [6.462, 5.878, 20.944], [0.926, 0.925, 15.75], [8.687, 6.213, 16.696], [3.754, 0.882, 15.887], [4.183, 0.886, 19.145], [6.573, 4.302, 18.983], [3.168, 7.884, 11.729], [3.61, 7.884, 19.354], [10.327, 10.364, 15.672], [2.441, 10.121, 17.481], [3.739, 7.056, 16.189], [9.796, 1.586, 18.641], [7.601, 9.443, 19.572], [6.777, 9.948, 16.4], [1.959, 8.609, 12.34], [7.601, 5.843, 19.546], [7.904, 7.538, 16.041], [0.045, 1.985, 17.015], [6.049, 9.106, 18.771], [4.808, 1.974, 15.665], [7.336, 1.005, 16.173], [1.815, 2.256, 17.501], [10.256, 6.127, 15.91], [8.265, 8.786, 12.43], [9.006, 9.261, 18.664], [10.011, 3.394, 16.567], [2.306, 1.01, 16.535], [6.198, 6.632, 18.479], [3.665, 9.976, 16.508], [8.981, 6.659, 18.41], [0.076, 8.883, 15.898], [0.899, 7.464, 16.321], [6.364, 6.869, 12.127], [7.561, 4.996, 16.623]]}, "structure_after_r2SCAN": {"cell_angstrom": [10.5, 10.5, 30.0], "elements": "O Si O O O O O O Si Si O O O Si O O O Si O O Si O O O Si Si O Si Si Si Si O O O O O O Si Si O Si O Si O O O O O Si Si O O O Si O O O Si O O Si O Si O O Si Si O O O O O Hf O O O Hf O O O O O O O O O Hf O Hf O O O O O O O Hf O O O O O Hf O Hf O O O Hf O Hf Hf Hf O O O Hf O Hf Hf O O O Hf Hf O Hf O Hf O O Hf O O O Hf O Hf Hf Hf O Hf O O O V O O O O O Be O Be O V O Be V O V O Be V O O O O O Be O Be O O V O O", "tags": "110000110001111101010001101100011000100010010101110001001001010101101000212111222211222212122122111221111212222212121111211221222122111112122111111111111111111111111111111111111", "positions_angstrom": [[4.044, 9.208, 15.55], [0.741, 1.233, 9.31], [7.84, 9.416, 5.72], [8.157, 5.403, 7.509], [1.144, 0.239, 5.966], [3.814, 4.537, 5.707], [6.881, 8.839, 10.275], [6.442, 0.963, 9.872], [5.002, 1.686, 6.242], [2.759, 5.348, 6.67], [5.724, 2.92, 5.496], [3.822, 1.966, 11.789], [4.466, 9.704, 10.2], [4.089, 9.185, 11.732], [7.521, 4.655, 11.609], [1.288, 4.717, 18.873], [7.448, 3.324, 9.017], [9.088, 5.094, 11.379], [1.737, 1.59, 8.088], [6.025, 2.233, 14.192], [8.158, 5.497, 5.881], [0.932, 2.723, 5.768], [3.029, 6.828, 6.088], [9.327, 5.067, 9.788], [9.676, 8.15, 11.793], [9.995, 9.21, 8.772], [9.847, 8.588, 10.239], [0.942, 3.253, 11.407], [6.322, 9.556, 6.286], [4.019, 7.942, 6.704], [8.679, 4.283, 8.559], [5.536, 5.792, 9.957], [0.509, 8.494, 12.593], [1.177, 5.092, 6.568], [6.14, 9.698, 7.904], [0.122, 8.522, 5.723], [1.327, 2.021, 12.423], [4.744, 5.787, 8.566], [5.435, 4.437, 5.951], [9.903, 0.354, 8.821], [6.085, 5.454, 11.456], [5.652, 0.36, 5.625], [0.051, 3.935, 6.346], [4.877, 4.524, 12.079], [9.838, 3.474, 7.741], [4.903, 3.218, 9.878], [8.956, 8.503, 7.759], [1.763, 0.524, 10.393], [2.47, 1.043, 11.779], [6.106, 2.386, 9.148], [4.578, 7.365, 8.14], [5.369, 8.294, 5.872], [9.338, 4.465, 5.392], [6.815, 8.442, 11.854], [8.583, 6.984, 5.481], [2.973, 9.179, 6.613], [0.276, 2.584, 10.081], [1.333, 9.26, 6.57], [5.412, 1.902, 7.787], [2.405, 3.96, 11.046], [9.041, 8.372, 6.138], [5.557, 9.253, 12.52], [1.845, 1.586, 6.469], [9.356, 6.567, 11.911], [5.596, 4.886, 7.513], [3.982, 3.464, 11.196], [5.954, 9.934, 9.507], [3.397, 1.702, 6.059], [8.863, 1.43, 15.138], [3.217, 5.222, 8.252], [0.969, 8.95, 8.127], [6.674, 5.241, 5.252], [5.986, 8.464, 23.514], [3.299, 6.611, 16.544], [9.942, 6.725, 23.887], [8.764, 6.698, 20.292], [7.589, 3.296, 18.492], [9.077, 3.172, 20.196], [1.884, 10.222, 23.935], [4.689, 10.213, 23.884], [2.202, 4.966, 22.111], [9.983, 4.977, 21.924], [0.575, 7.046, 19.398], [8.613, 5.063, 18.512], [1.884, 6.716, 23.928], [7.458, 1.467, 22.123], [5.984, 1.464, 23.511], [7.13, 10.218, 23.94], [10.118, 5.204, 19.836], [9.989, 1.468, 21.927], [5.126, 7.069, 15.052], [9.934, 3.229, 23.878], [2.208, 1.466, 22.119], [0.517, 9.929, 19.173], [4.739, 8.458, 21.926], [7.461, 8.471, 22.13], [2.398, 10.38, 18.577], [1.412, 1.757, 19.362], [6.962, 1.342, 18.796], [4.732, 4.963, 21.918], [1.878, 3.22, 23.929], [2.216, 7.743, 14.398], [5.123, 1.444, 19.91], [6.086, 10.176, 20.354], [2.556, 3.164, 18.414], [9.991, 8.482, 21.935], [10.264, 4.163, 12.042], [7.455, 4.972, 22.118], [3.322, 6.715, 22.401], [7.125, 3.218, 23.929], [8.573, 6.721, 22.414], [0.734, 4.97, 23.507], [5.042, 5.486, 16.341], [4.738, 1.46, 21.923], [8.758, 10.285, 20.278], [4.687, 6.709, 23.879], [4.997, 8.5, 19.806], [6.947, 2.796, 16.634], [9.563, 8.477, 19.387], [5.891, 8.728, 16.013], [4.683, 3.216, 23.876], [3.012, 10.216, 12.513], [6.177, 3.269, 20.035], [0.74, 8.471, 23.517], [0.735, 1.47, 23.512], [7.327, 8.344, 19.381], [3.324, 10.217, 22.406], [7.13, 6.714, 23.938], [8.568, 3.222, 22.404], [3.576, 6.604, 20.165], [9.94, 10.229, 23.898], [3.319, 3.217, 22.4], [3.588, 3.261, 20.287], [3.76, 4.842, 18.141], [4.466, 3.973, 15.384], [4.902, 4.88, 19.844], [1.091, 7.855, 16.906], [5.98, 4.965, 23.506], [10.034, 1.324, 19.716], [8.577, 10.221, 22.418], [2.209, 8.469, 22.122], [2.372, 6.669, 18.335], [3.628, 10.283, 20.288], [6.14, 6.525, 20.082], [0.678, 1.497, 14.98], [8.499, 6.872, 15.9], [3.488, 1.497, 15.061], [3.872, 1.535, 18.328], [6.265, 4.922, 18.168], [3.246, 7.85, 11.913], [3.286, 8.515, 18.561], [10.079, 10.963, 14.828], [2.222, 10.691, 16.65], [3.591, 7.639, 15.292], [9.488, 2.22, 17.847], [7.216, 10.096, 18.734], [6.515, 10.669, 15.758], [1.998, 8.232, 12.761], [7.295, 6.51, 18.686], [7.729, 8.211, 15.258], [-0.251, 2.559, 16.196], [5.692, 9.61, 17.96], [4.529, 2.584, 14.778], [7.092, 1.684, 15.338], [1.517, 2.815, 16.732], [10.025, 6.729, 15.027], [8.296, 8.824, 12.421], [8.62, 9.862, 17.853], [9.8, 3.985, 15.717], [2.051, 1.595, 15.746], [6.11, 7.218, 17.521], [3.421, 10.573, 15.636], [8.775, 7.303, 17.665], [-0.102, 9.493, 15.103], [0.708, 8.041, 15.293], [6.42, 6.888, 12.116], [7.451, 5.615, 15.801]]}, "run_times": ["melt and quench of 2 cells with the learned potential PET-MAD, 64 runs (177 atoms): 2,160 to 5,797 s each on 4 vCPUs (AMD EPYC, Intel Xeon).", "r²SCAN relaxation, 128 runs (177 atoms): 133 to 955 s each on 16 vCPUs (AMD EPYC, Intel Xeon).", "HSE06 single point, 4 runs (177 atoms): 702 to 1,275 s each on 16 vCPUs (AMD EPYC, Intel Xeon)."]}